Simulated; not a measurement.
{"formula": "La2O2(SeO3)", "space_group": "Pc", "property": "refractive index and optical absorption", "method": {"name": "r²SCAN by independent particles, moved to HSE06's gap, without excitons, local fields, phonons or spin–orbit coupling", "program": "dft", "known_error": "In our tests on 54 crystals with direct gaps over 1.2 eV, it missed the refractive index measured below the gap by 3% on average, while Abbe numbers were about a quarter too high, and absorption near the edge was often only half the measured."}, "notes": ["r²SCAN misplaces the f levels of La, so the transitions from or to them are unreliable.", "Coordinates of k are in the reciprocal axes of the conventional cell.", "The remaining notes are on the crystal's structure and ground state.", "The gap in r²SCAN is typically 20 to 30% too narrow, by our tests."], "caution": "The crystal's structure or ground state is in some doubt; see the notes after the results.", "structure": {"cell": {"a": 8.858, "b": 11.278, "c": 5.719, "beta": 108.39}, "sites": [["La", "2a", 0, 0.1097, 0], ["La", "2a", 0.338, 0.1154, 0.6548], ["La", "2a", 0.6402, 0.3838, 0.8163], ["La", "2a", 0.6615, 0.111, 0.3373], ["Se", "2a", 0.3237, 0.3697, 0.1417], ["Se", "2a", 0.9628, 0.3645, 0.4531], ["O", "2a", 0.0286, 0.2518, 0.6532], ["O", "2a", 0.1654, 0.0007, 0.8298], ["O", "2a", 0.2466, 0.261, 0.2734], ["O", "2a", 0.4498, 0.2902, 0.0253], ["O", "2a", 0.4567, 0.4427, 0.3846], ["O", "2a", 0.4938, 0.0119, 0.9921], ["O", "2a", 0.6073, 0.2129, 0.6736], ["O", "2a", 0.8197, 0.4312, 0.5529], ["O", "2a", 0.8339, 0.0018, 0.1665], ["O", "2a", 0.8457, 0.2883, 0.1967]], "relaxed_in": "r²SCAN", "starting_structure": "a guess, made by putting other elements into another crystal's structure, and relaxing or resizing it with learned potentials"}, "values": {"refractive_index_at_long_wavelengths": 1.91, "electronic_permittivity": 3.63, "refractive_index_at_589_nm": 1.94, "refractive_index_at_589_nm_by_polarisation": {"perpendicular to the bc plane": 1.91, "along b": 1.95, "along c": 1.96}, "birefringence_at_long_wavelengths": 0.042, "birefringence_at_589_nm": 0.046, "abbe_number": 38, "onset_of_direct_absorption_at_1_per_μm_eV": 5.24, "onset_above_band_gap_eV": 0.28, "onset_of_direct_absorption_at_10_per_μm_eV": 5.91, "direct_absorption_at_589_nm_per_μm": 0, "efficiency_of_an_ideal_solar_cell_0.5_μm_thick_by_direct_absorption_percent": 0.0}, "ground_state": {"method": "r²SCAN", "program": "dft", "energy_above_hull_meV_per_atom": 8, "magnetic_order": "none"}, "notes_on_the_results": {"notes": ["Every transition is moved up by 0.96 eV, which makes the least direct gap 5.00 eV, as in HSE06. The band gap in HSE06 is 4.96 eV, and without phonons nothing is absorbed between the two.", "The transition across r²SCAN's least direct gap, at a point near k = (0.68, 0.46, −0.38), is forbidden or nearly so: its Kane energy 2|p|²/m is under 0.01 eV. The first transition at that point whose mean Kane energy is 1 eV or more lies 1.80 eV higher.", "Some polarisation reaches 1 per μm at 5.05 eV, and at 5.48 eV all of them do, a spread of 0.43 eV. The first polarisation lies along b and the last at 7° from a, 90° apart. In between, the strongest absorption falls back to 1.0 per μm, at 5.19 eV.", "Up to 12 eV, the mean ε₂, smoothed by 0.1 eV, has peaks of 4.8 at 7.4 eV and 4.9 at 11.4 eV.", "The onsets share the error of HSE06's gap. In our tests on crystals other than halides to which it gave 4 to 6 eV, HSE06 missed 14 measured band gaps by 0.4 eV on average, nearly always too narrow, and 28 edges of absorption by as much, either way.", "The remaining notes are on the crystal's structure and ground state.", "The crystal lies 8 meV per atom above another structure of this formula, one from our own calculations in space group Cmc2_1."]}, "run_times": {"this_property": ["HSE06 single point with band energies (32 atoms, 12 k-points, bands at 9 k-points): 65 s on 16 vCPUs (AMD EPYC).", "r²SCAN single point with independent-particle optics (32 atoms, 40 k-points, 341 bands, k·p interpolation between the k-points): 1.7 min on 16 vCPUs (AMD EPYC).", "r²SCAN single point with independent-particle optics (32 atoms, 40 k-points, 1 k-point for the optics, 156 empty bands): 63 s on 16 vCPUs (AMD EPYC).", "Together these used 61 vCPU-minutes."]}}